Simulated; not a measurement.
{"material": "amorphous SiO₂/largely crystalline HfO₂ with an oxide layer of Tc", "family": "dipole layers between amorphous silica and largely crystalline hafnia", "design": {"dopant": "Tc", "codopant": null, "share": 50}, "added_cations_1e14_per_cm2": {"Tc": 7.26}, "method": "Learned potentials made this structure. NEP89 quenched the two films, and PET-MAD relaxed them, and then, with every mass set to 25 u, melted the middle of the stack at 5000 K, held it at 3200 K for 4.5 ps, cooled it to 1400 K in 9 ps and then to 100 K, and relaxed it. r²SCAN at 500 eV (PAW, Γ point, dipole correction) then relaxed it for up to 12 steps, towards 0.12 eV/Å. Atoms tagged 0 stayed where the potentials put them, and those tagged 2 moved as one body. The undoped stacks' and crystalline oxides' values were calculated beforehand in the DFT code, with the same PAW files. A threshold shift is the vacuum step of a blank, which is the same stack with a layer of HfO₂, less this stack's. In trials with Tc alone, no chain of bonds joined the silica to the hafnia in 8 of 11 cells. The shift of such a cell is that of two separate faces with the oxide between them, and not of a bonded gate stack.", "check_against_measurements": "This method missed its check: for six elements, differences between mean shifts were 0.32 V off, where 0.25 was allowed and predicting no change gives 0.44. That supports a large change's direction, and not its size. The other quantities are unchecked. No measured shift was compared for Tc.", "limits": "There is no silicon channel, gate metal or fixed charge, and the layer was put at the interface by hand. The potentials have no explicit long-range electrostatics. PET-MAD's energies favour large dipoles more than r²SCAN's do, so it probably exaggerates differences between layers. The slab's free faces can set its gap. The melt's height is fixed by an assumed volume for each oxide, which the added thickness mostly repeats.", "note": "This is one small glass. Its step scatters from glass to glass by 0.6 to 1.2 V, depending on the layer, so only the mean of many is a prediction. A state's shares are as the DFT code divides it among the atoms, and another division would give other shares.", "zero_of_the_shifts": "The blank only adds HfO₂ to HfO₂, which should shift nothing, yet its vacuum step lies 0.26 ± 0.05 V from that of the stack with no layer, for an unknown cause. So the zero of these shifts is unsure by about that much, and those from the blank were mostly more negative than the measured ones.", "r2SCAN": {"vacuum_step_hafnia_less_silica_eV": -2.191, "slab_gap_eV": 0.733, "highest_filled_state_shares": {"O": 0.95, "Si": 0.05, "Hf": 0.0, "Tc": 0.0}, "lowest_empty_state_shares": {"O": 0.49, "Si": 0.0, "Hf": 0.02, "Tc": 0.49}, "threshold_shift_V": 0.822, "largest_force_left_eV_per_angstrom": 0.521, "dopants": {"Tc": {"effective_coordination_number": 3.9, "oxygen_bond_angstrom": 1.721, "share_of_its_oxygens_on_Si": 0.09, "share_of_its_oxygens_on_Hf": 0.34}}, "Si_O_Si_bridges": 47, "oxygens_on_one_Si": 3, "O_O_bonds": 0}, "structure_from_the_learned_potentials": {"cell_angstrom": [10.5, 10.5, 32.0], "elements": "O O Si O O O O Si Si O O Si O O O Si O O Si Si Si O O Si O O O Si O O Si Si O O O O O Si Si O O O Si Si O O Si O O Si O O O O O O O O O Si O Si Si O O O O Si Si O O Si Hf O O O Hf Hf O O O Hf O Hf O Hf Hf O O Hf Hf O O O O Hf O O O O Hf Hf O Hf Hf O O O O O O O O O Hf Hf Hf Hf O O O O O Hf O O Hf O O O O Hf O O O Hf Hf O O O Hf O O O O O O O O O O O Tc Tc Tc O O O O O O Tc O O Tc O O O Tc O Tc Tc O O O O O O O O", "tags": "100010111010110001101101111100110011101101010001000101011110010100001000112212121111212222222122211212122112112211121222122111111112122211221221111111111111111111111111111111111111", "positions_angstrom": [[8.031, 3.49, 12.981], [0.514, 7.755, 7.832], [7.578, 5.099, 5.87], [5.448, 2.96, 7.225], [10.003, 10.112, 10.912], [6.96, 9.418, 5.653], [9.768, 7.669, 11.778], [7.614, 4.634, 11.903], [2.659, 0.496, 9.37], [1.35, 4.02, 5.286], [3.897, 1.77, 14.371], [0.034, 3.964, 6.27], [1.204, 1.255, 9.632], [5.23, 10.147, 12.169], [3.249, 5.728, 5.516], [6.077, 6.374, 8.124], [7.47, 6.648, 5.297], [9.925, 6.207, 9.597], [10.141, 0.943, 9.965], [3.808, 7.034, 6.28], [5.604, 2.998, 10.59], [7.042, 3.747, 10.652], [5.039, 7.69, 5.452], [8.583, 2.114, 12.358], [1.24, 6.038, 11.587], [7.276, 9.97, 10.441], [5.829, 1.506, 10.121], [5.408, 6.406, 11.168], [6.71, 7.757, 7.557], [0.316, 5.029, 7.462], [6.116, 0.051, 9.461], [4.228, 9.21, 11.048], [4.504, 6.445, 7.654], [2.979, 3.756, 7.357], [6.437, 5.688, 12.231], [3.162, 0.051, 10.835], [9.076, 5.246, 11.726], [4.164, 3.02, 8.182], [10.179, 6.252, 11.191], [7.306, 1.172, 12.459], [4.05, 3.232, 5.034], [2.035, 6.177, 9.195], [5.555, 2.891, 5.618], [9.507, 9.165, 12.116], [9.461, 0.794, 8.464], [3.743, 1.508, 8.59], [9.966, 0.881, 6.935], [4.926, 9.478, 9.528], [0.534, 10.145, 6.622], [2.902, 4.169, 5.766], [2.411, 9.718, 8.362], [6.139, 6.248, 9.713], [6.595, 4.036, 5.106], [4.92, 3.087, 12.061], [0.008, 2.388, 6.658], [8.021, 9.305, 12.751], [5.268, 7.93, 11.551], [3.903, 5.749, 11.149], [2.885, 8.127, 10.915], [0.559, 6.25, 8.473], [9.084, 4.483, 5.705], [6.83, 10.179, 12.008], [1.488, 8.949, 7.276], [4.624, 3.751, 9.538], [8.576, 0.774, 6.125], [6.12, 1.372, 5.443], [6.996, 5.216, 7.406], [7.029, 0.372, 6.379], [2.548, 6.557, 10.716], [2.605, 8.134, 6.39], [6.599, 0.377, 8.004], [6.583, 7.89, 5.933], [6.944, 1.805, 21.572], [5.121, 8.71, 18.155], [6.533, 5.485, 26.958], [1.614, 0.237, 25.152], [4.321, 3.859, 22.887], [2.725, 8.984, 25.434], [0.268, 1.963, 22.987], [9.391, 3.736, 24.954], [8.195, 1.939, 23.241], [1.702, 5.544, 21.384], [2.754, 8.848, 19.521], [1.76, 2.059, 21.586], [4.091, 1.987, 26.923], [1.826, 8.86, 21.551], [0.138, 0.234, 26.54], [4.144, 0.238, 24.958], [9.339, 1.987, 26.914], [2.728, 1.987, 25.443], [7.975, 5.484, 25.431], [9.338, 5.49, 26.91], [6.534, 8.98, 26.959], [3.047, 7.133, 21.365], [1.282, 1.985, 26.966], [5.389, 0.231, 26.543], [4.141, 3.734, 24.959], [8.213, 7.463, 21.333], [1.4, 0.827, 15.06], [6.86, 3.732, 25.152], [4.431, 7.109, 22.867], [5.388, 7.232, 26.537], [0.276, 3.466, 20.965], [5.389, 3.733, 26.544], [7.977, 1.984, 25.436], [8.37, 5.47, 23.347], [0.268, 5.36, 22.791], [1.611, 3.735, 25.153], [5.547, 8.838, 23.152], [5.446, 5.444, 22.582], [9.388, 7.234, 24.947], [6.861, 0.233, 25.149], [0.532, 7.304, 21.253], [0.207, 4.872, 14.535], [6.994, 8.947, 21.753], [0.136, 3.735, 26.542], [0.466, 3.777, 18.876], [2.725, 5.487, 25.437], [1.28, 5.487, 26.96], [9.392, 0.239, 24.952], [5.776, 0.138, 21.374], [4.139, 7.232, 24.953], [6.534, 1.981, 26.963], [4.31, 0.231, 22.83], [6.639, 3.666, 17.886], [6.32, 4.166, 15.081], [9.677, 0.24, 22.916], [8.058, 3.649, 21.287], [2.977, 5.522, 23.348], [3.012, 8.959, 23.234], [5.387, 7.885, 20.768], [0.136, 7.234, 26.534], [8.272, 9.034, 23.364], [1.608, 7.235, 25.142], [4.091, 8.983, 26.909], [7.975, 8.984, 25.429], [9.476, 3.796, 22.776], [2.043, 2.32, 19.379], [6.859, 7.234, 25.141], [1.283, 8.982, 26.959], [9.54, 7.162, 22.743], [9.34, 8.985, 26.904], [4.089, 5.487, 26.914], [2.976, 1.958, 23.311], [2.069, 2.555, 12.496], [9.396, 2.069, 10.934], [8.953, 4.11, 18.964], [2.608, 0.41, 17.307], [6.486, 1.548, 15.902], [1.431, 5.319, 19.433], [0.319, 9.123, 22.914], [0.041, 9.476, 13.423], [3.518, 2.957, 13.252], [9.372, 0.576, 19.53], [4.251, 7.935, 19.348], [10.1, 5.718, 17.131], [3.288, 4.396, 14.09], [3.952, 2.82, 17.192], [0.24, 0.392, 20.806], [2.925, 3.771, 21.443], [5.915, 3.162, 20.322], [0.814, 5.12, 16.087], [1.244, 3.581, 16.942], [7.897, 1.559, 19.52], [7.259, 4.15, 19.587], [8.716, 3.128, 16.01], [9.094, 9.624, 18.774], [4.594, 0.961, 19.065], [3.317, 1.637, 18.206], [2.804, 0.264, 21.434], [7.03, 3.114, 16.179], [10.393, 0.37, 14.559], [2.081, 6.22, 16.05], [9.705, 1.636, 13.5], [5.446, 2.13, 22.87], [9.452, 10.48, 15.877], [6.822, 5.729, 19.725], [8.333, 0.087, 21.356], [10.256, 1.588, 18.453], [3.971, 6.388, 18.774]]}, "structure_after_r2SCAN": {"cell_angstrom": [10.5, 10.5, 32.0], "elements": "O O Si O O O O Si Si O O Si O O O Si O O Si Si Si O O Si O O O Si O O Si Si O O O O O Si Si O O O Si Si O O Si O O Si O O O O O O O O O Si O Si Si O O O O Si Si O O Si Hf O O O Hf Hf O O O Hf O Hf O Hf Hf O O Hf Hf O O O O Hf O O O O Hf Hf O Hf Hf O O O O O O O O O Hf Hf Hf Hf O O O O O Hf O O Hf O O O O Hf O O O Hf Hf O O O Hf O O O O O O O O O O O Tc Tc Tc O O O O O O Tc O O Tc O O O Tc O Tc Tc O O O O O O O O", "tags": "100010111010110001101101111100110011101101010001000101011110010100001000112212121111212222222122211212122112112211121222122111111112122211221221111111111111111111111111111111111111", "positions_angstrom": [[8.006, 3.442, 12.959], [0.514, 7.755, 7.832], [7.578, 5.099, 5.87], [5.448, 2.96, 7.225], [10.011, 10.031, 10.864], [6.96, 9.418, 5.653], [10.038, 7.615, 11.904], [7.632, 4.607, 11.884], [2.675, 0.483, 9.368], [1.35, 4.02, 5.286], [4.418, 1.325, 14.42], [0.034, 3.964, 6.27], [1.215, 1.222, 9.672], [5.29, 10.107, 12.158], [3.249, 5.728, 5.516], [6.077, 6.374, 8.124], [7.47, 6.648, 5.297], [9.959, 6.215, 9.638], [10.15, 0.895, 9.952], [3.808, 7.034, 6.28], [5.618, 2.966, 10.592], [7.057, 3.721, 10.637], [5.039, 7.69, 5.452], [8.621, 2.084, 12.368], [1.317, 5.884, 11.566], [7.323, 9.974, 10.425], [5.844, 1.466, 10.165], [5.435, 6.376, 11.158], [6.71, 7.757, 7.557], [0.316, 5.029, 7.462], [6.14, 0.031, 9.461], [4.26, 9.165, 11.033], [4.504, 6.445, 7.654], [2.979, 3.756, 7.357], [6.45, 5.645, 12.228], [3.202, 0.008, 10.819], [9.096, 5.242, 11.758], [4.164, 3.02, 8.182], [10.26, 6.188, 11.221], [7.486, 0.996, 12.6], [4.05, 3.232, 5.034], [2.047, 6.175, 9.175], [5.555, 2.891, 5.618], [9.553, 9.086, 12.077], [9.461, 0.794, 8.464], [3.743, 1.508, 8.59], [9.966, 0.881, 6.935], [4.971, 9.432, 9.526], [0.534, 10.145, 6.622], [2.902, 4.169, 5.766], [2.411, 9.718, 8.362], [6.168, 6.228, 9.712], [6.595, 4.036, 5.106], [4.96, 3.016, 12.103], [0.008, 2.388, 6.658], [8.041, 9.085, 12.649], [5.293, 7.894, 11.559], [3.942, 5.708, 11.125], [2.914, 8.077, 10.923], [0.559, 6.25, 8.473], [9.084, 4.483, 5.705], [6.891, 10.084, 11.999], [1.488, 8.949, 7.276], [4.627, 3.716, 9.561], [8.576, 0.774, 6.125], [6.12, 1.372, 5.443], [6.996, 5.216, 7.406], [7.029, 0.372, 6.379], [2.585, 6.504, 10.693], [2.605, 8.134, 6.39], [6.599, 0.377, 8.004], [6.583, 7.89, 5.933], [7.548, 1.977, 21.768], [5.607, 8.966, 18.074], [7.167, 5.635, 27.119], [2.248, 0.387, 25.313], [4.965, 4.014, 23.056], [3.359, 9.134, 25.595], [0.886, 2.15, 23.113], [10.025, 3.885, 25.115], [8.808, 2.08, 23.421], [2.34, 5.667, 21.577], [3.347, 8.988, 19.667], [2.386, 2.247, 21.73], [4.725, 2.137, 27.084], [2.51, 8.952, 21.685], [0.773, 0.383, 26.7], [4.778, 0.387, 25.119], [9.974, 2.136, 27.075], [3.362, 2.136, 25.604], [8.609, 5.634, 25.591], [9.972, 5.639, 27.071], [7.168, 9.13, 27.12], [3.737, 7.256, 21.514], [1.916, 2.135, 27.127], [6.024, 0.381, 26.704], [4.776, 3.884, 25.12], [8.865, 7.657, 21.466], [1.319, 0.778, 15.303], [7.494, 3.882, 25.312], [5.06, 7.248, 23.057], [6.022, 7.381, 26.698], [0.968, 3.774, 21.118], [6.023, 3.882, 26.705], [8.611, 2.133, 25.597], [8.993, 5.641, 23.491], [0.912, 5.533, 23.023], [2.245, 3.884, 25.314], [6.178, 8.953, 23.245], [6.087, 5.603, 22.766], [10.023, 7.383, 25.108], [7.495, 0.383, 25.31], [1.192, 7.415, 21.448], [0.788, 4.33, 14.689], [7.629, 9.13, 21.863], [0.77, 3.884, 26.703], [1.153, 4.058, 18.99], [3.359, 5.636, 25.598], [1.915, 5.637, 27.121], [10.027, 0.388, 25.112], [6.36, 0.331, 21.556], [4.773, 7.382, 25.114], [7.168, 2.131, 27.124], [4.898, 0.394, 22.984], [7.21, 4.034, 18.088], [6.382, 3.56, 15.289], [10.266, 0.432, 23.059], [8.7, 3.766, 21.479], [3.605, 5.656, 23.506], [3.643, 9.095, 23.397], [6.066, 8.184, 20.7], [0.77, 7.384, 26.695], [8.895, 9.208, 23.506], [2.242, 7.385, 25.303], [4.725, 9.132, 27.07], [8.609, 9.133, 25.59], [10.125, 3.99, 22.948], [2.636, 2.506, 19.517], [7.493, 7.384, 25.302], [1.917, 9.131, 27.12], [10.16, 7.335, 22.894], [9.974, 9.135, 27.065], [4.723, 5.637, 27.075], [3.596, 2.112, 23.462], [2.326, 2.02, 12.817], [9.406, 2.004, 10.944], [9.559, 4.42, 19.247], [3.247, 0.753, 17.271], [6.871, 1.301, 16.795], [2.182, 5.513, 19.587], [0.943, 9.358, 22.942], [0.031, 9.612, 13.395], [3.796, 2.537, 13.448], [9.941, 0.899, 19.599], [4.887, 8.163, 19.346], [10.94, 5.305, 17.29], [3.465, 3.861, 14.46], [4.858, 3.015, 17.525], [0.754, 0.787, 20.858], [3.597, 3.91, 21.594], [6.525, 3.403, 20.563], [1.606, 4.822, 16.075], [2.265, 3.536, 17.138], [8.422, 1.82, 19.644], [7.878, 4.349, 19.792], [8.878, 2.965, 16.178], [9.703, 9.918, 18.877], [4.993, 0.996, 19.31], [3.923, 1.849, 18.343], [3.36, 0.414, 21.6], [7.235, 2.919, 16.574], [10.38, 0.464, 14.544], [2.602, 6.138, 15.749], [9.863, 1.81, 13.51], [6.068, 2.286, 23.076], [9.244, 10.578, 15.697], [7.44, 5.917, 20.028], [8.918, 0.283, 21.467], [10.77, 1.908, 18.488], [4.659, 6.59, 18.833]]}, "run_times": ["melt and quench of 2 cells with the learned potential PET-MAD, 64 runs (180 atoms): 2,883 to 8,793 s each on 4 vCPUs (AMD EPYC, Intel Xeon).", "r²SCAN relaxation, 114 runs (180 atoms): 167 to 1,161 s each on 16 vCPUs (AMD EPYC, Intel Xeon).", "HSE06 single point, 4 runs (180 atoms): 916 to 1,909 s each on 16 vCPUs (AMD EPYC, Intel Xeon).", "r²SCAN relaxation (180 atoms): 895 s on 16 vCPUs (AMD EPYC)."]}